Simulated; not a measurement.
{"formula": "Ti2Co3Al", "space_group": "Cmmm", "property": "magnetic moments under pressure", "method": {"name": "r²SCAN, from cells of slightly less and more volume with the shape and atoms relaxed, at 0 K", "program": "dft", "known_error": "In our tests of r²SCAN on three strongly magnetic metals, the net moment's fall with pressure was within 12% of the measured one in two of them, but three times too small in YFe₂, and in 29 crystals whose d ln m/d ln V was 1 or more, another meta-GGA found no magnetic order in half, and typically differed by a factor of two in the rest."}, "notes": ["The remaining notes are on the crystal's structure and ground state.", "r²SCAN puts the magnetic metals Cr, Fe and Co too low in energy beside many of their compounds, so one that has been made can seem unstable, most of all where that element is among its competing phases.", "r²SCAN can give a metal moments that are too large, or that the real one lacks, and can choose the wrong order."], "structure": {"cell": {"a": 4.149, "b": 12.444, "c": 2.95}, "sites": [["Ti", "4i", 0, 0.3371, 0], ["Co", "2c", 0.5, 0, 0.5], ["Co", "4j", 0, 0.1696, 0.5], ["Al", "2a", 0, 0, 0]], "relaxed_in": "r²SCAN", "starting_structure": "a calculated one from the Alexandria database"}, "values": {"log_moment_slope_with_log_volume": 2.03, "hydrostatic_bulk_modulus_GPa": 172}, "ground_state": {"method": "r²SCAN", "program": "dft", "energy_above_hull_meV_per_atom": 52, "magnetic_order": "ferromagnetic"}, "notes_on_the_results": {"notes": ["With 2% less and more volume (steps of 0.02 in ln V), and the shape and atoms relaxed, in the same magnetic order, the pressure changes by +3.59 and −3.28 GPa, which is a bulk modulus of 172 GPa. Each 1% of volume changes a by 0.33%, b by 0.32% and c by 0.35%.", "The integral of the spin density's size, which is 0.80 μB per atom, changes by −3.99% when squeezed and by +4.11% when stretched, so d ln m/d ln V is 2.03. The net moment doesn't change."]}, "run_times": {"this_property": ["r²SCAN relaxation in a fixed cell, 6 runs (6 atoms, 1,188 k-points, spin-polarised): from 12 s (1 step) to 31 s (4 steps) on 16 vCPUs (Intel Xeon), summing to 2.0 min."]}}